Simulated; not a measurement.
{"series": "surface segregation, as the crystal changes (dopant: Sb; face: (001)-2×1; cover: none)", "what_changes": "the crystal", "about": "These values are gathered from the members' own records, and the series may have further members that aren't given here. A pair of members is compared in the methods that have both. The methods disagree on it if two put it in opposite orders, each by more than any stated margin, and it's otherwise too close to tell if one is within that margin. Signs are counted likewise. A percentage is null where the mean size is within the margin. Agreement between methods doesn't show that they're right.", "quantities": [{"quantity": "the segregation energy from a deep layer to the lowest site in the outermost layer of the atoms that it replaces, with any cover left in place, in eV", "methods_and_checks": ["Plane-wave PAW DFT on slabs in the DFT code, with no zero-point terms. The structures were relaxed with r²SCAN+rVV10, and any other method is a single point on those. This sort of step missed our check against measurements. Against 6 measured segregation enthalpies on Si(001) and Ge(001), r²SCAN+rVV10 was off by 0.29 eV on average (53% of their mean size), and too low in 4. On the same structures the error was 0.30 eV (53%) in HSE06-D3(BJ), 0.26 eV (47%) in rev-vdW-DF2, 0.28 eV (51%) in RPBE. Of 9 differences over 0.3 eV between those cases, r²SCAN+rVV10 had the right sign in 8, and was off by 0.39 eV (72%) on average. The references are all one laboratory's, from growth that may not have reached equilibrium, and no compound was checked. RPBE has no dispersion term, so can put a state that dispersion binds, as it does a large adsorbed molecule, far too high. The methods' agreement is therefore also counted without it. "], "members": [{"member": "Ge, in a cell of four dimers", "note": "Its own record lists a doubt.", "r²SCAN+rVV10": -1.24, "HSE06-D3(BJ)": -1.17, "rev-vdW-DF2": -0.95, "RPBE": -1.03}, {"member": "Si", "note": "Its own record lists a doubt. Its deep reference's carrier lies at the surface, so the value depends on that depth. The program warned of one of its states in HSE06-D3(BJ).", "r²SCAN+rVV10": -1.69, "HSE06-D3(BJ)": -1.58, "rev-vdW-DF2": -1.56, "RPBE": -1.61}], "agreement": {"margin": 0.03, "all methods but RPBE": {"on_each_member's_sign": {"agree": 2, "disagree": 0}, "on_each_pair's_order": {"agree": 1, "disagree": 0}}, "all methods": {"on_each_member's_sign": {"agree": 2, "disagree": 0}, "on_each_pair's_order": {"agree": 1, "disagree": 0}}, "HSE06-D3(BJ) against r²SCAN+rVV10": {"on_each_member's_sign": {"agree": 2, "disagree": 0}, "on_each_pair's_order": {"agree": 1, "disagree": 0}, "mean_difference": 0.09, "mean_absolute_difference_as_percent_of_the_mean_size": 6.1, "mean_absolute_difference_in_changes_between_members_as_percent_of_their_mean_size": 8.9}, "rev-vdW-DF2 against r²SCAN+rVV10": {"on_each_member's_sign": {"agree": 2, "disagree": 0}, "on_each_pair's_order": {"agree": 1, "disagree": 0}, "mean_difference": 0.21, "mean_absolute_difference_as_percent_of_the_mean_size": 14.3, "mean_absolute_difference_in_changes_between_members_as_percent_of_their_mean_size": 35.6}, "RPBE against r²SCAN+rVV10": {"on_each_member's_sign": {"agree": 2, "disagree": 0}, "on_each_pair's_order": {"agree": 1, "disagree": 0}, "mean_difference": 0.145, "mean_absolute_difference_as_percent_of_the_mean_size": 9.9, "mean_absolute_difference_in_changes_between_members_as_percent_of_their_mean_size": 28.9}}}, {"quantity": "the segregation energy from a deep layer to the lowest site in the second outermost layer of the atoms that it replaces, with any cover left in place, in eV", "methods_and_checks": ["Plane-wave PAW DFT on slabs in the DFT code, with no zero-point terms. The structures were relaxed with r²SCAN+rVV10, and any other method is a single point on those. This sort of step missed our check against measurements. Against 6 measured segregation enthalpies on Si(001) and Ge(001), r²SCAN+rVV10 was off by 0.29 eV on average (53% of their mean size), and too low in 4. On the same structures the error was 0.30 eV (53%) in HSE06-D3(BJ), 0.26 eV (47%) in rev-vdW-DF2, 0.28 eV (51%) in RPBE. Of 9 differences over 0.3 eV between those cases, r²SCAN+rVV10 had the right sign in 8, and was off by 0.39 eV (72%) on average. The references are all one laboratory's, from growth that may not have reached equilibrium, and no compound was checked. RPBE has no dispersion term, so can put a state that dispersion binds, as it does a large adsorbed molecule, far too high. The methods' agreement is therefore also counted without it. "], "members": [{"member": "Ge, in a cell of four dimers", "note": "Its own record lists a doubt.", "r²SCAN+rVV10": -0.61, "HSE06-D3(BJ)": -0.63, "rev-vdW-DF2": -0.44, "RPBE": -0.53}, {"member": "Si", "note": "Its own record lists a doubt. Its deep reference's carrier lies at the surface, so the value depends on that depth. The program warned of one of its states in HSE06-D3(BJ).", "r²SCAN+rVV10": -0.48, "HSE06-D3(BJ)": -0.48, "rev-vdW-DF2": -0.43, "RPBE": -0.46}], "agreement": {"margin": 0.03, "all methods but RPBE": {"on_each_member's_sign": {"agree": 2, "disagree": 0}, "on_each_pair's_order": {"agree": 0, "disagree": 0, "too_close_to_tell": 1}}, "all methods": {"on_each_member's_sign": {"agree": 2, "disagree": 0}, "on_each_pair's_order": {"agree": 0, "disagree": 0, "too_close_to_tell": 1}}, "HSE06-D3(BJ) against r²SCAN+rVV10": {"on_each_member's_sign": {"agree": 2, "disagree": 0}, "on_each_pair's_order": {"agree": 1, "disagree": 0}, "mean_difference": -0.01, "mean_absolute_difference_as_percent_of_the_mean_size": 1.8, "mean_absolute_difference_in_changes_between_members_as_percent_of_their_mean_size": 15.4}, "rev-vdW-DF2 against r²SCAN+rVV10": {"on_each_member's_sign": {"agree": 2, "disagree": 0}, "on_each_pair's_order": {"agree": 0, "disagree": 0, "too_close_to_tell": 1}, "mean_difference": 0.11, "mean_absolute_difference_as_percent_of_the_mean_size": 20.2, "mean_absolute_difference_in_changes_between_members_as_percent_of_their_mean_size": 92.3}, "RPBE against r²SCAN+rVV10": {"on_each_member's_sign": {"agree": 2, "disagree": 0}, "on_each_pair's_order": {"agree": 1, "disagree": 0}, "mean_difference": 0.05, "mean_absolute_difference_as_percent_of_the_mean_size": 9.2, "mean_absolute_difference_in_changes_between_members_as_percent_of_their_mean_size": 46.2}}}]}